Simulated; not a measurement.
{"formula": "Sc2O3", "space_group": "Ia-3", "property": "a dopant's or impurity's charge states, levels and formation energy", "of": {"defect": "C on O's site"}, "series": ["Guests on O's site in Sc2O3 (Ia-3)", "C on O's site in different crystals"], "results": {"r²SCAN": {"method": {"name": "r²SCAN supercell at one k-point, searched from several starting structures in PBEsol, corrected for its size, and set against HSE06's band edges, with the energies of the states that are stable or nearly so from a larger supercell of 160 atoms", "program": "VASP 6.6.1 for the supercells and the alignment of the band edges, and our DFT code for the host's permittivities, gap in HSE06 and competing phases, with our own scripts for the search, the relaxations and the size correction", "known_error": "As it's run here, against 16 measured levels of s and p elements on a site (12 in Si or Ge), this method was 0.09 eV off on average, or 7% of the gap (34% at worst), where guessing mid-gap is 31% off. That passed our mark. It gave no value for 2 more. The tests of the method as it's run here weren't blind: the calculation, and our rules for which values count, were refined after results on those cases had been seen, though nothing was fitted to them. Formation energies were checked only for 8 interstitial 3d metals in Si, and were 0.43 eV (16%) from measured ones on average, and mostly too low.", "formation_energies": "They are VASP's, all lowered by 0.20 eV, which is our DFT code's difference from it on single points at a charge of +2, each with its own elements. That is because VASP's PAW files here are lighter. At a charge of +6 the shifted energy still lies about 0.40 eV above our DFT code's."}, "values": {"host_band_gap_in_HSE06_eV": 5.69, "stable_charges": null, "transition_levels": [{"charges": "+6/+4", "above_valence_band_eV": 1.4, "below_conduction_band_eV": 4.29}, {"charges": "+4/+3", "above_valence_band_eV": 2.44, "below_conduction_band_eV": 3.25}, {"charges": "+3/+2", "above_valence_band_eV": 2.52, "below_conduction_band_eV": 3.18}, {"charges": "+2/+1", "above_valence_band_eV": 2.87, "below_conduction_band_eV": 2.83}, {"charges": "+1/0", "above_valence_band_eV": null, "below_conduction_band_eV": null}, {"charges": "0/-1", "above_valence_band_eV": null, "below_conduction_band_eV": null}, {"charges": "-1/-2", "above_valence_band_eV": 3.81, "below_conduction_band_eV": 1.89}], "formation_energy_with_fermi_level_at_valence_band_top_eV": {"+6": -9.81, "+4": -7.0, "+3": -4.56, "+2": -2.04, "+1": 0.82, "0": null, "-1": 7.03, "-2": 10.83}, "formation_energy_with_fermi_level_in_mid_gap_eV": null, "growth_for_these_energies": {"favours_the_defect": "most", "chemical_potentials_from_elements_at_0_K_eV": {"C": 0.0, "O": -5.36}, "in_equilibrium_with": ["elemental C", "solid Sc₂CO from our own calculations"]}, "unpaired_electrons": {"+6": 0, "+4": 0, "+3": 1, "+2": 2, "+1": 1, "0": 0, "-1": 1, "-2": 0}, "capture_of_a_carrier": {"charge_before": 1, "captures": "hole", "zero_phonon_line_eV": 2.87, "relaxation_energy_eV": 0.99, "mean_phonon_energy_meV": 79, "huang_rhys_factor": 12.5, "classical_barrier_to_nonradiative_capture_eV": 0.89, "emission_peak_if_radiative_eV": 1.88, "emission_width_at_300_K_eV": 0.69}}, "bader_charges": {"method": "Bader's partition of r²SCAN's density in our DFT code, on VASP's structures and spins, in units of e. They are usually much smaller than formal charges.", "by_the_cell's_charge": {"+6": {"guest": 2.07, "atom_that_it_replaces": -1.4, "nearest_neighbours": [{"element": "O", "count": 4, "mean_charge": -1.28, "in_the_perfect_crystal": -1.4}]}, "+4": {"guest": 1.09, "atom_that_it_replaces": -1.4, "nearest_neighbours": [{"element": "O", "count": 2, "mean_charge": -1.33, "in_the_perfect_crystal": -1.4}]}, "+3": {"guest": 0.41, "atom_that_it_replaces": -1.4, "nearest_neighbours": [{"element": "O", "count": 2, "mean_charge": -1.3, "in_the_perfect_crystal": -1.4}]}, "+2": {"guest": -0.11, "atom_that_it_replaces": -1.4, "nearest_neighbours": [{"element": "O", "count": 1, "mean_charge": -1.32, "in_the_perfect_crystal": -1.4}]}, "+1": {"guest": -0.6, "atom_that_it_replaces": -1.4, "nearest_neighbours": [{"element": "O", "count": 1, "mean_charge": -1.28, "in_the_perfect_crystal": -1.4}]}, "−1": {"guest": -1.6, "atom_that_it_replaces": -1.4, "nearest_neighbours": [{"element": "Sc", "count": 4, "mean_charge": 2.0, "in_the_perfect_crystal": 2.1}]}, "−2": {"guest": -1.94, "atom_that_it_replaces": -1.4, "nearest_neighbours": [{"element": "Sc", "count": 4, "mean_charge": 1.94, "in_the_perfect_crystal": 2.1}]}}}, "second_code": {"method": "Our DFT code repeated the stable states in r²SCAN as single points on VASP's structures and spins, with its own PAW files and its own energies of the elements. It then searched each for a lower electronic state, with the spin free and the atoms held. The structures, the band edges, any change in a larger supercell and any hydrogen-like estimate are taken from the first calculation, so those aren't checked.", "levels_above_valence_band": {"(+6/+4)": {"VASP_eV": 1.4, "dft_eV": 1.51, "difference_as_percent_of_the_gap": 1.9}, "(+4/+3)": {"VASP_eV": 2.44, "dft_eV": 2.58, "difference_as_percent_of_the_gap": 2.4}, "(+3/+2)": {"VASP_eV": 2.52, "dft_eV": 2.57, "difference_as_percent_of_the_gap": 0.9}, "(+2/+1)": {"VASP_eV": 2.87, "dft_eV": 2.93, "difference_as_percent_of_the_gap": 1.1}, "(−1/−2)": {"VASP_eV": 3.81, "dft_eV": 3.77, "difference_as_percent_of_the_gap": -0.6}}, "search_by_charge": {"+6": "It found no state more than 0.05 eV lower.", "+4": "It found no state more than 0.05 eV lower.", "+3": "It found no state more than 0.05 eV lower.", "+2": "It found no state more than 0.05 eV lower.", "+1": "It found no state more than 0.05 eV lower.", "−1": "It found no state more than 0.05 eV lower.", "−2": "It found no state more than 0.05 eV lower."}}, "g0w0": {"method": "Our DFT code ran G₀W₀ from r²SCAN, without spin–orbit coupling, on the host's own cell, with a k-mesh of 2×2×2, and on the defect's closed shells, with the supercell's 80 sites and one k-point. A closed shell's quasiparticle gives the level with the atoms held, and our own code corrects that for the cell's size, taking its charge as a point. VASP's energy of the relaxation that follows is added where an electron leaves, and subtracted where one arrives. A level that takes several electrons at once is the mean of its steps. These levels weren't converged in the cell's size or checked against measurements, and a d or f level can depend strongly on the functional from which G₀W₀ starts.", "host's_gap_eV": 6.34, "levels": {"(+4/+3)": {"r²SCAN's_level_as_percent_of_HSE06's_gap": 43, "G₀W₀'s_level_above_its_valence_band_eV": 2.82, "as_percent_of_its_gap": 44, "steps": [{"from_charge": 4, "to_charge": 3, "G₀W₀'s_level_with_the_atoms_held_eV": 4.04, "r²SCAN's_relaxation_energy_eV": 1.18, "change_in_a_larger_supercell_eV": -0.04}]}, "(−1/−2)": {"r²SCAN's_level_as_percent_of_HSE06's_gap": 67, "G₀W₀'s_level_above_its_valence_band_eV": 4.1, "as_percent_of_its_gap": 65, "steps": [{"from_charge": -2, "to_charge": -1, "G₀W₀'s_level_with_the_atoms_held_eV": 3.25, "r²SCAN's_relaxation_energy_eV": 0.82, "change_in_a_larger_supercell_eV": 0.04}]}}}}, "HSE06": {"method": {"name": "HSE06 supercell at one k-point, with the atoms relaxed from where r²SCAN left them after a search in PBEsol, and corrected for its size, with r²SCAN's changes of energy in a larger supercell of 160 atoms", "program": "Our DFT code, after the semilocal runs in VASP 6.6.1, with our own scripts for the search, the relaxations and the size correction", "known_error": "As it's run here, against 18 measured levels of s and p elements on a site (13 in Si or Ge), this method was 0.08 eV off on average, or 9% of the gap (36% at worst), and mostly too high, where guessing mid-gap is 32% off. That passed our mark. The tests of the method as it's run here weren't blind: the calculation, and our rules for which values count, were refined after results on those cases had been seen, though nothing was fitted to them."}, "values": {"host_band_gap_eV": 5.71, "stable_charges": null, "transition_levels": [{"charges": "+6/+4", "above_valence_band_eV": 1.81, "below_conduction_band_eV": 3.9}, {"charges": "+4/+3", "above_valence_band_eV": 2.77, "below_conduction_band_eV": 2.94}, {"charges": "+3/+2", "above_valence_band_eV": 2.79, "below_conduction_band_eV": 2.92}, {"charges": "+2/+1", "above_valence_band_eV": 3.03, "below_conduction_band_eV": 2.68}, {"charges": "+1/-1", "above_valence_band_eV": null, "below_conduction_band_eV": null}, {"charges": "-1/-2", "above_valence_band_eV": 3.88, "below_conduction_band_eV": 1.83}], "capture_of_a_carrier": {"charge_before": 3, "captures": "electron", "zero_phonon_line_eV": 2.92, "relaxation_energy_eV": 1.99, "mean_phonon_energy_meV": null, "huang_rhys_factor": null, "classical_barrier_to_nonradiative_capture_eV": null, "emission_peak_if_radiative_eV": 0.93, "emission_width_at_300_K_eV": null}}}, "DD-RSH-CAM": {"method": {"name": "DD-RSH-CAM supercell at one k-point, with the atoms relaxed from where r²SCAN left them after a search in PBEsol, and corrected for its size, with r²SCAN's changes of energy in a larger supercell of 160 atoms", "program": "Our DFT code, after the semilocal runs in VASP 6.6.1, with our own scripts for the search, the relaxations and the size correction", "known_error": "As it's run here, against 16 measured levels of s and p elements on a site (13 in Si or Ge), this method was 0.10 eV off on average, or 10% of the gap (42% at worst), and mostly too high, where guessing mid-gap is 31% off. That passed our mark. It gave no value for 2 more. The tests of the method as it's run here weren't blind: the calculation, and our rules for which values count, were refined after results on those cases had been seen, though nothing was fitted to them."}, "values": {"host_band_gap_eV": 7.28, "stable_charges": null, "transition_levels": [{"charges": "+6/+4", "above_valence_band_eV": 2.78, "below_conduction_band_eV": 4.5}, {"charges": "+4/+2", "above_valence_band_eV": 3.65, "below_conduction_band_eV": 3.62}, {"charges": "+2/+1", "above_valence_band_eV": 4.01, "below_conduction_band_eV": 3.27}, {"charges": "+1/-1", "above_valence_band_eV": null, "below_conduction_band_eV": null}, {"charges": "-1/-2", "above_valence_band_eV": 4.93, "below_conduction_band_eV": 2.34}]}}}, "agreement": "This defect has no settled list of stable charges in r²SCAN, HSE06 or DD-RSH-CAM, so the functionals aren't compared on those, or on whether it has donor or acceptor levels. Of the levels that can be compared, (+6/+4) differs most: r²SCAN, HSE06 and DD-RSH-CAM put it 25%, 32% and 38% of the way up their gaps, and differ by 13% of the gap. Levels that aren't settled in r²SCAN, HSE06 and DD-RSH-CAM are left out of this comparison, and may differ more. These results aren't independent: the hybrids start from r²SCAN's structures and spins, or from each other's, and try no other charge, and r²SCAN takes HSE06's band edges.", "explaining_quantities": {"about": "These are for the first supercell, and the charges that came out stable, except those whose energy is only an estimate. Each functional relaxes from the last one's structure, and stops once it's predicted to gain under 8 meV more (16 in r²SCAN, after its first step), so distances may be a few hundredths of an Å off its own minimum, or still the last one's. One k-point can split bonds that should be equal, by as much as 6% for a soft centre in a narrow gap, and so a splitting of that size doesn't show a real distortion. A guest's move off its site may be false too. Orbitals are Kohn–Sham ones at the supercell's one k-point, which misses the band edges, and count from that functional's own valence-band top with no correction for the cell's charge, so they aren't transition levels. The nearest atoms needn't all be bonded.", "host_band_edges_on_r²SCAN's_structure_with_the_mean_potentials_aligned": {"r²SCAN": {"valence_band_top_eV": 0.0, "conduction_band_bottom_eV": 4.45}, "HSE06": {"valence_band_top_eV": -0.68, "conduction_band_bottom_eV": 5.02}}, "host_static_permittivity_in_r²SCAN_principal_values": [15.6, 15.6, 15.6], "r²SCAN": {"moments_and_shares": "within VASP's atomic spheres", "nearest_atoms_of_the_replaced_atom_Å": {"Sc": [2.08, 2.12, 2.12, 2.16]}, "by_charge": {"+6": {"is_settled": false, "nearest_atoms_Å": {"O": [1.39, 1.4, 1.4, 1.41]}, "guest_off_its_site_Å": 2.51, "largest_move_of_a_host_atom_Å": 0.8, "the_cell's_moment_μB": 0, "highest_filled_orbital": {"eV": -0.19, "percent_on_the_guest": 0}, "lowest_empty_orbital": {"eV": 3.79, "percent_on_the_guest": 0}}, "+4": {"is_settled": false, "nearest_atoms_Å": {"O": [1.31, 1.32], "Sc": [2.42, 2.54]}, "guest_off_its_site_Å": 2.04, "largest_move_of_a_host_atom_Å": 0.4, "the_cell's_moment_μB": 0, "highest_filled_orbital": {"eV": -0.11, "percent_on_the_guest": 0}, "lowest_empty_orbital": {"eV": 3.07, "percent_on_the_guest": 45}}, "+3": {"is_settled": false, "nearest_atoms_Å": {"O": [1.41, 1.41], "Sc": [2.36, 2.43]}, "guest_off_its_site_Å": 1.96, "largest_move_of_a_host_atom_Å": 0.32, "the_cell's_moment_μB": 1, "moment_on_the_guest_μB": 0.39, "highest_filled_orbital": {"eV": 2.16, "percent_on_the_guest": 44}, "lowest_empty_orbital": {"eV": 4.0, "percent_on_the_guest": 10}}, "+2": {"is_settled": false, "nearest_atoms_Å": {"O": [1.34], "Sc": [2.22, 2.4, 2.47]}, "guest_off_its_site_Å": 0.94, "largest_move_of_a_host_atom_Å": 0.65, "the_cell's_moment_μB": 2, "moment_on_the_guest_μB": 0.68, "highest_filled_orbital": {"eV": 1.25, "percent_on_the_guest": 43}, "lowest_empty_orbital": {"eV": 3.09, "percent_on_the_guest": 30}}, "+1": {"is_settled": false, "nearest_atoms_Å": {"O": [1.42], "Sc": [2.14, 2.29, 2.33]}, "guest_off_its_site_Å": 0.78, "largest_move_of_a_host_atom_Å": 0.7, "the_cell's_moment_μB": 1, "moment_on_the_guest_μB": 0.34, "highest_filled_orbital": {"eV": 2.19, "percent_on_the_guest": 35}, "lowest_empty_orbital": {"eV": 3.39, "percent_on_the_guest": 30}}, "-1": {"is_settled": false, "no_atom_moved_in_this_functional": true, "nearest_atoms_Å": {"Sc": [2.11, 2.15, 2.16, 2.18]}, "guest_off_its_site_Å": 0.11, "largest_move_of_a_host_atom_Å": 0.09, "the_cell's_moment_μB": 1, "moment_on_the_guest_μB": 0.36, "highest_filled_orbital": {"eV": 1.93, "percent_on_the_guest": 38}, "lowest_empty_orbital": {"eV": 3.26, "percent_on_the_guest": 31}}, "-2": {"is_settled": false, "no_atom_moved_in_this_functional": true, "nearest_atoms_Å": {"Sc": [2.04, 2.06, 2.07, 2.13]}, "guest_off_its_site_Å": 0.07, "largest_move_of_a_host_atom_Å": 0.11, "the_cell's_moment_μB": 0, "highest_filled_orbital": {"eV": 2.45, "percent_on_the_guest": 37}, "lowest_empty_orbital": {"eV": 4.73, "percent_on_the_guest": 0}}}}, "HSE06": {"moments_and_shares": "Hirshfeld's and Voronoi's, in our DFT code", "nearest_atoms_of_the_replaced_atom_Å": {"Sc": [2.08, 2.12, 2.12, 2.15]}, "by_charge": {"+6": {"is_settled": false, "nearest_atoms_Å": {"O": [1.38, 1.39, 1.4, 1.4]}, "guest_off_its_site_Å": 2.5, "largest_move_of_a_host_atom_Å": 0.81, "the_cell's_moment_μB": 0, "highest_filled_orbital": {"eV": -0.21, "percent_on_the_guest": 0}, "lowest_empty_orbital": {"eV": 5.14, "percent_on_the_guest": 0}}, "+4": {"is_settled": false, "nearest_atoms_Å": {"O": [1.3, 1.31], "Sc": [2.44, 2.55]}, "guest_off_its_site_Å": 2.04, "largest_move_of_a_host_atom_Å": 0.41, "the_cell's_moment_μB": 0, "highest_filled_orbital": {"eV": -0.12, "percent_on_the_guest": 0}, "lowest_empty_orbital": {"eV": 4.47, "percent_on_the_guest": 48}}, "+3": {"is_settled": false, "nearest_atoms_Å": {"O": [1.4, 1.41], "Sc": [2.37, 2.44]}, "guest_off_its_site_Å": 1.96, "largest_move_of_a_host_atom_Å": 0.33, "the_cell's_moment_μB": 1, "moment_on_the_guest_μB": 0.52, "highest_filled_orbital": {"eV": 2.48, "percent_on_the_guest": 52}, "lowest_empty_orbital": {"eV": 5.17, "percent_on_the_guest": 27}}, "+2": {"is_settled": false, "nearest_atoms_Å": {"O": [1.34], "Sc": [2.22, 2.42, 2.47]}, "guest_off_its_site_Å": 0.94, "largest_move_of_a_host_atom_Å": 0.65, "the_cell's_moment_μB": 2, "moment_on_the_guest_μB": 1.03, "highest_filled_orbital": {"eV": 1.47, "percent_on_the_guest": 55}, "lowest_empty_orbital": {"eV": 4.26, "percent_on_the_guest": 44}}, "+1": {"is_settled": false, "nearest_atoms_Å": {"O": [1.43], "Sc": [2.13, 2.31, 2.34]}, "guest_off_its_site_Å": 0.78, "largest_move_of_a_host_atom_Å": 0.69, "the_cell's_moment_μB": 1, "moment_on_the_guest_μB": 0.53, "highest_filled_orbital": {"eV": 2.54, "percent_on_the_guest": 50}, "lowest_empty_orbital": {"eV": 4.56, "percent_on_the_guest": 45}}, "-1": {"is_settled": false, "nearest_atoms_Å": {"Sc": [2.11, 2.14, 2.16, 2.17]}, "guest_off_its_site_Å": 0.11, "largest_move_of_a_host_atom_Å": 0.1, "the_cell's_moment_μB": 1, "moment_on_the_guest_μB": 0.58, "highest_filled_orbital": {"eV": 2.18, "percent_on_the_guest": 56}, "lowest_empty_orbital": {"eV": 4.33, "percent_on_the_guest": 50}}, "-2": {"is_settled": false, "nearest_atoms_Å": {"Sc": [2.04, 2.06, 2.06, 2.12]}, "guest_off_its_site_Å": 0.07, "largest_move_of_a_host_atom_Å": 0.12, "the_cell's_moment_μB": 0, "highest_filled_orbital": {"eV": 2.75, "percent_on_the_guest": 55}, "lowest_empty_orbital": {"eV": 5.99, "percent_on_the_guest": 1}}}}, "DD-RSH-CAM": {"moments_and_shares": "Hirshfeld's and Voronoi's, in our DFT code", "nearest_atoms_of_the_replaced_atom_Å": {"Sc": [2.08, 2.12, 2.12, 2.15]}, "by_charge": {"+6": {"is_settled": false, "nearest_atoms_Å": {"O": [1.36, 1.38, 1.38, 1.39]}, "guest_off_its_site_Å": 2.49, "largest_move_of_a_host_atom_Å": 0.82, "the_cell's_moment_μB": 0, "highest_filled_orbital": {"eV": -0.22, "percent_on_the_guest": 0}, "lowest_empty_orbital": {"eV": 6.31, "percent_on_the_guest": 0}}, "+4": {"is_settled": false, "nearest_atoms_Å": {"O": [1.28, 1.29], "Sc": [2.44, 2.55]}, "guest_off_its_site_Å": 2.04, "largest_move_of_a_host_atom_Å": 0.43, "the_cell's_moment_μB": 0, "highest_filled_orbital": {"eV": -0.12, "percent_on_the_guest": 5}, "lowest_empty_orbital": {"eV": 5.97, "percent_on_the_guest": 48}}, "+2": {"is_settled": false, "nearest_atoms_Å": {"O": [1.33], "Sc": [2.22, 2.43, 2.47]}, "guest_off_its_site_Å": 0.96, "largest_move_of_a_host_atom_Å": 0.65, "the_cell's_moment_μB": 2, "moment_on_the_guest_μB": 1.06, "highest_filled_orbital": {"eV": 1.65, "percent_on_the_guest": 57}, "lowest_empty_orbital": {"eV": 5.69, "percent_on_the_guest": 44}}, "+1": {"is_settled": false, "nearest_atoms_Å": {"O": [1.44], "Sc": [2.14, 2.32, 2.35]}, "guest_off_its_site_Å": 0.79, "largest_move_of_a_host_atom_Å": 0.69, "the_cell's_moment_μB": 1, "moment_on_the_guest_μB": 0.54, "highest_filled_orbital": {"eV": 2.97, "percent_on_the_guest": 52}, "lowest_empty_orbital": {"eV": 5.97, "percent_on_the_guest": 46}}, "-1": {"is_settled": false, "nearest_atoms_Å": {"Sc": [2.12, 2.15, 2.17, 2.18]}, "guest_off_its_site_Å": 0.12, "largest_move_of_a_host_atom_Å": 0.1, "the_cell's_moment_μB": 1, "moment_on_the_guest_μB": 0.59, "highest_filled_orbital": {"eV": 2.67, "percent_on_the_guest": 58}, "lowest_empty_orbital": {"eV": 5.84, "percent_on_the_guest": 50}}, "-2": {"is_settled": false, "nearest_atoms_Å": {"Sc": [2.05, 2.07, 2.07, 2.13]}, "guest_off_its_site_Å": 0.08, "largest_move_of_a_host_atom_Å": 0.13, "the_cell's_moment_μB": 0, "highest_filled_orbital": {"eV": 3.3, "percent_on_the_guest": 56}, "lowest_empty_orbital": {"eV": 7.55, "percent_on_the_guest": 1}}}}}, "structure": {"host": {"relaxed_in": "r²SCAN", "relaxed_by": "our DFT code", "cell": {"a": 9.834}, "sites": [["Sc", "8a", 0, 0, 0], ["Sc", "24d", 0.2859, 0, 0.25], ["O", "48e", 0.0955, 0.1415, 0.6312]], "starting_structure": "a measured one from the Crystallography Open Database"}, "defect_in_r²SCAN": {"supercell_vectors_Å": [[0.0, 0.0, -9.834], [0.0, 9.834, 0.0], [9.834, 0.0, 0.0]], "the_16_nearest_atoms_from_the_guest_by_charge_Å": {"+6, not settled": [["O", 0.85, -0.81, -0.75], ["O", -0.85, -0.8, 0.78], ["O", -0.78, 0.82, -0.83], ["O", 0.74, 0.83, 0.87], ["Sc", 0.39, 2.62, -0.32], ["Sc", -0.17, 0.16, 2.67], ["Sc", -2.67, 0.15, -0.11], ["Sc", 0.1, -2.72, -0.06], ["Sc", 2.73, 0.3, -0.15], ["Sc", 0.48, 0.31, -2.71], ["O", 1.69, 1.65, -1.47], ["O", -1.09, -0.59, -3.57], ["O", 1.33, -0.67, 3.51], ["O", -3.38, -1.17, -1.34], ["O", 3.48, -1.1, 1.19], ["O", -1.42, -3.3, -1.34]], "+4, not settled": [["O", -0.57, 0.44, 1.09], ["O", -0.6, -1.07, -0.47], ["Sc", 0.7, -0.47, -2.27], ["Sc", 0.69, 2.31, 0.79], ["Sc", -2.5, -0.38, 0.42], ["O", 1.99, -1.62, -1.1], ["O", 2.0, 0.96, 1.77], ["O", 1.59, -1.77, 1.62], ["Sc", 2.81, -0.45, 0.46], ["Sc", 0.74, -2.95, 0.12], ["Sc", 0.74, -0.39, 2.96], ["O", -0.73, 0.88, -3.02], ["O", -0.22, 3.14, -0.8], ["O", -2.99, 0.91, -1.12], ["Sc", -1.83, 2.41, -2.08], ["O", -0.73, 3.2, 1.89]], "+3, not settled": [["O", -0.68, 0.43, 1.15], ["O", -0.7, -1.11, -0.52], ["Sc", 0.51, -0.42, -2.27], ["Sc", 0.51, 2.27, 0.73], ["Sc", -2.54, -0.36, 0.36], ["Sc", 2.59, -0.44, 0.4], ["O", 1.86, -1.63, -1.18], ["O", 1.88, 0.97, 1.77], ["O", 1.46, -1.81, 1.59], ["Sc", 0.56, -2.9, 0.05], ["Sc", 0.56, -0.38, 2.87], ["O", -0.37, 3.16, -0.85], ["O", -0.89, 0.91, -3.09], ["O", -3.13, 0.93, -1.18], ["Sc", -1.97, 2.43, -2.12], ["O", -0.88, 3.22, 1.84]], "+2, not settled": [["O", -0.84, 1.03, 0.13], ["Sc", -0.34, 0.42, 2.15], ["Sc", -0.38, -2.12, -1.06], ["Sc", 2.21, 0.14, -1.09], ["O", 0.96, -1.1, -2.35], ["O", -1.78, -0.79, -1.98], ["O", 1.1, 1.63, -1.98], ["Sc", -0.28, 2.95, -1.06], ["Sc", -0.34, 0.41, -3.1], ["Sc", -2.88, 0.7, -1.08], ["Sc", 1.83, -2.11, 1.55], ["O", 1.08, -0.77, 2.96], ["O", -1.64, -1.13, 2.59], ["O", 3.17, -1.05, 0.39], ["O", 0.96, 1.97, 2.59], ["O", 1.05, -3.24, -0.02]], "+1, not settled": [["O", -0.91, 1.09, 0.07], ["Sc", -0.44, 0.5, 2.04], ["Sc", -0.47, -1.95, -1.11], ["Sc", 2.02, 0.21, -1.14], ["O", 0.86, -1.03, -2.51], ["O", 1.0, 1.73, -2.06], ["O", -1.9, -0.69, -2.06], ["Sc", 1.67, -1.95, 1.47], ["O", 0.97, -0.68, 2.96], ["Sc", -0.38, 2.99, -1.09], ["Sc", -0.44, 0.5, -3.16], ["O", 3.08, -0.97, 0.32], ["Sc", -2.94, 0.8, -1.11], ["O", -1.76, -1.05, 2.54], ["O", 0.94, -3.14, -0.1], ["O", 0.86, 2.07, 2.53]], "-1, not settled": [["Sc", -0.91, 0.97, 1.64], ["Sc", 1.58, 0.64, -1.31], ["Sc", -0.87, -1.51, -1.28], ["Sc", 1.17, -1.43, 1.15], ["O", -1.86, 2.04, 0.05], ["O", 2.75, -0.57, 0.12], ["O", 0.47, -0.2, 2.77], ["O", 0.39, -0.56, -2.75], ["O", 0.48, -2.81, -0.34], ["O", 0.49, 2.15, -2.23], ["O", -2.31, -0.22, -2.22], ["O", -2.24, -0.58, 2.31], ["O", -2.21, -2.47, 0.12], ["O", 2.66, 2.14, -0.34], ["O", 0.39, 2.53, 2.32], ["Sc", -0.91, 0.95, -3.37]], "-2, not settled": [["Sc", -0.9, 0.98, 1.55], ["Sc", -0.88, -1.4, -1.23], ["Sc", 1.5, 0.66, -1.26], ["Sc", 1.15, -1.38, 1.14], ["O", 2.77, -0.54, 0.14], ["O", 0.37, -0.52, -2.76], ["O", 0.45, -0.16, 2.81], ["O", 0.46, -2.8, -0.33], ["O", -1.93, 2.14, 0.05], ["O", 0.48, 2.21, -2.24], ["O", -2.25, -0.54, 2.3], ["O", -2.36, -0.16, -2.25], ["O", -2.24, -2.42, 0.14], ["O", 2.63, 2.18, -0.33], ["O", 0.37, 2.56, 2.31], ["Sc", -0.92, 0.99, -3.36]]}}}, "notes": {"on all the methods": ["Charges from +6 to −2 were calculated, in a supercell of 80 atoms whose images lie 9.8 Å apart. There, at one mean-value k-point, away from Γ, VASP relaxed 158 defect structures with PBEsol, and then, with r²SCAN, the best at each charge that the defect held. A relaxation stops, often at its first step in the second functional, once it is predicted to gain under 4 meV more in the first or 8 meV in the second (16 after its first step), and that gain is counted. One that runs out of steps may have up to 50 meV left. The size correction (after Kumagai and Oba) uses a static permittivity of 15.6. Of the structures in PBEsol, 64 began from random distortions, at charges of +6, +4, +3, +2, +1, 0, −1 and −2, and two of these came to no usable end. Where PBEsol left other forms near the best there, the lowest few were relaxed in r²SCAN too. Last, 13 in PBEsol began from the best structure of a nearby charge. That stage found no clearly lower state that is counted. Since the first supercell's size can decide between close structures, one more of them, at a charge of +6, was relaxed in r²SCAN in a larger one too. No clearly lower state came of that.", "Only the nearest neighbours are listed, so longer bonds may be left out.", "Every value leaves out spin–orbit coupling, which in r²SCAN hardly changes the host's gap.", "The host was relaxed with its symmetry kept. On a coarser k-mesh that both codes took, VASP's gap with the supercell's PAW files differs from our DFT code's in HSE06 by −0.010 eV (−0.2%), and in DD-RSH-CAM by +0.015 eV (+0.2%).", "DD-RSH-CAM's share of exact exchange comes from the electronic permittivity in r²SCAN, and wasn't made self-consistent. Fitted to the screening in the random-phase approximation on r²SCAN's bands, its inverse range is 1.45 Å⁻¹.", "The search can still miss a lower structure. In 91 settled defects of a random sample, twelve further random starting structures at each charge that they held lowered the least energy at some Fermi level by over 0.1 eV in 11, in r²SCAN's first supercell. The median of those falls was 0.4 eV (17% of the gap), and the largest 1.9 eV. Counting unstable charges too, 27 of 424 states fell by over 0.1 eV. This record's values include no such further random structures.", "To scale any error here, 0.1 eV is 1.8% of this crystal's gap in HSE06. The tests and other runs of ours that the methods' notes cite mostly used earlier builds of the programs."], "on r²SCAN": ["Aligned by the mean electrostatic potential, HSE06's valence-band top lies 0.68 eV below r²SCAN's, and its conduction-band bottom 0.57 eV above r²SCAN's, whose gap is 4.45 eV with the supercell's settings. Unless it is said below, a deep level stays put while those edges move, so its depth changes by that edge's shift.", "With r²SCAN, VASP also relaxed the states that are stable or nearly so in a larger supercell, of 160 atoms whose images lie 13.9 Å apart, and corrected them likewise. That changed their energies by +0.36 eV at +6, +0.28 eV at +5, +0.11 eV at +4, +0.07 eV at +3, +0.05 eV at +2, −0.03 eV at +1, −0.04 eV at 0, +0.01 eV at −1 and +0.05 eV at −2. The results include those changes, while the structures and the relaxation that follows a capture are the first cell's. Any other charge takes the change of the nearest one that was repeated. Counting from the valence-band top, the first cell alone gave (+6/+4) at 1.53 eV; (+4/+3) at 2.48 eV; (+3/+2) at 2.54 eV; (+2/+1) at 2.95 eV; (+1/−1) at 3.08 eV; (−1/−2) at 3.77 eV. Not all of that is settled. A still larger cell might move (+6/+4) by up to as much again, either way.", "The level (+6/+4) takes more than one electron at once (negative U), and there the charge +5 lies 1.09 eV higher.", "At a charge of −2, it has 4 Sc at 2.04 to 2.13 Å, where O had 4 Sc at 2.08 to 2.16 Å. At a charge of −1, with one unpaired electron and 56% of the atoms' spin on one C, it has 4 Sc at 2.11 to 2.18 Å, where O had 4 Sc at 2.08 to 2.16 Å. At a charge of +1, with one unpaired electron and 52% of the atoms' spin on one C, it has 1 O at 1.42 Å and 2 Sc at 2.14 to 2.29 Å, where O had 4 Sc at 2.08 to 2.16 Å (of which 2 Sc are now 2.33 to 2.96 Å away), and lies 0.8 Å off the site. At a charge of +2, with two unpaired electrons and 52% of the atoms' spin on one C, it has 1 O at 1.34 Å and 1 Sc at 2.22 Å, where O had 4 Sc at 2.08 to 2.16 Å (of which 3 Sc are now 2.40 to 3.19 Å away), and lies 0.9 Å off the site. At a charge of +3, with one unpaired electron and 59% of the atoms' spin on one C, it has 2 O at 1.41 Å, where O had 4 Sc at 2.08 to 2.16 Å (of which 4 Sc are now 2.36 to 4.32 Å away), and lies 2.0 Å off the site.", "At a charge of +1 the defect can capture a hole from the valence-band top, which frees 2.87 eV. The atoms then move, by 1.5 amu^½ Å in mass-weighted distance, and give 0.99 eV to phonons, so the emission peaks at 1.88 eV. Of that relaxation, 0.32 eV is the correction for the cell's size, mostly for the ions' polarisation beyond it. The motion and its forces are only those within the cell. By the forces that set off that motion, the phonons' mean energy is 79 meV, and so the Huang–Rhys factor is 13. That makes the band 0.66 eV wide at half its height in the cold, and 0.69 eV at 300 K. The two states' parabolas cross 0.89 eV up, which is the classical barrier to capture without light. Any error in HSE06's gap passes into these energies. Stiff modes rule the phonons' mean energy, so the Huang–Rhys factor is a lower bound. The hole is taken from its band's edge, though by this method it first traps itself in this crystal, by 0.43 eV, which would lower the zero-phonon line by as much. In our tests of an earlier version of this method in GaN, emission peaks were 0.15 to 0.9 eV too low, or 4 to 26% of its gap.", "At a charge of +6 the correction for the cell's size is 4.3 eV. It takes the charge as a point, and hasn't been tested here at so high a charge, so what rests on that state is less sure than usual.", "The closed shell at a charge of 0 came out unstable beside a stable open one, from whose structure it may not have been started. So a lower form or spin of it may have been missed, and its energy and levels aren't settled. That charge may be the lowest in mid-gap, so the energy there isn't settled.", "These numbers aren't settled, and are only for information. The charges that came out stable are +6, +4, +3, +2, +1, −1 and −2. With the Fermi level at the valence-band top, the formation energy came out at 4.24 eV at a charge of 0. Counted from the valence-band top, the runs put the level (+1/−1) at 3.10 eV. In mid-gap the formation energy came out at 3.65 eV.", "With the Fermi level at the valence-band top, the formation energy is −7.32 eV at a charge of +5. By these runs that charge is never stable.", "O₂ is taken as no richer than at 1000 K and 1 bar, and all else is at 0 K. With the Fermi level less than 1.75 eV above the valence-band top, or less than 0.28 eV below the conduction-band bottom, its energy is below zero, so it would form until it had pushed the Fermi level back.", "The size correction reaches 4.3 eV in the first supercell, so the energy at a charge of +6 and +4 is less sure. The charge +3 is stable by only 0.04 eV, which is within this method's error, so it may not be stable at all. Its structure at a charge of +6, +4 and 0 isn't described here, and may differ by bonds that are broken or made. HSE06 often makes so wide a gap too narrow, by a few tenths of an eV or, in the widest, by over 2 eV, so levels may lie further from one edge or both than is given, and one just inside the true gap may be missed. The edges' error also passes into the formation energies of charged states, and of those with a shallow or localised carrier.", "The chemical potentials rest on energies at 0 K in r²SCAN, by our DFT code, of the elements, the host and any competing phases, each relaxed within its symmetry and searched for lower magnetic states in small cells. Those phases were picked from lists of known and predicted crystals by earlier calculations and learned potentials' estimates, so one may have been missed. Unmeasured cells that seem to be only the host with a little of the guest weren't counted.", "The potentials depend on a compound of which our lists have no measured structure. If it isn't really so stable, the defect would usually cost less.", "At a charge of +3 it has moved so far that it is really an interstitial beside a vacancy."], "on HSE06": ["Our DFT code then relaxed the perfect cell and nine of the defect's structures in HSE06, on the same lattice. The perfect cell's atoms moved by up to 0.01 Å, which gained 0.01 eV, and the defect's structures were given the same moves beforehand. The valence-band top and the gap of 5.71 eV are HSE06's by our DFT code for the crystal's own cell, whose atoms were relaxed likewise, but on a k-mesh and with its symmetry kept. That widened the gap by 0.02 eV.", "The study in r²SCAN has these doubts. The closed shell at a charge of 0 came out unstable beside a stable open one, from whose structure it may not have been started. So a lower form or spin of it may have been missed, and its energy and levels aren't settled. That charge may be the lowest in mid-gap, so the energy there isn't settled. The hybrid started only from its structures, so a level beside a charge of 0 isn't settled here either.", "At each structure's end our DFT code searched for a lower electronic state, with the net spin free. The atoms were held in that search, so it can miss a state that is lower only once they have moved. For the states that count it found none more than 0.03 eV lower.", "With r²SCAN, VASP also relaxed the states that are stable or nearly so in a larger supercell, of 160 atoms whose images lie 13.9 Å apart, and corrected them likewise. That changed their energies by +0.36 eV at +6, +0.28 eV at +5, +0.11 eV at +4, +0.07 eV at +3, +0.05 eV at +2, −0.03 eV at +1, −0.04 eV at 0, +0.01 eV at −1 and +0.05 eV at −2. HSE06 wasn't run in that cell, and its energies at those charges are given the same changes. A still larger cell might move a level by up to as much again, either way. Any other charge takes the change of the nearest one that was repeated.", "As the Fermi level rises through the gap, the defect's charge seems to go from +6 to +4, then +3, then +2, then +1, then −1, then −2. (+6/+4) lies 1.81 eV above the valence-band top and 3.90 eV below the conduction-band bottom. It takes more than one electron at once (negative U), and there the charge +5 lies 0.95 eV higher. (+4/+3) lies 2.77 eV above the valence-band top and 2.94 eV below the conduction-band bottom. (+3/+2) lies 2.79 eV above the valence-band top and 2.92 eV below the conduction-band bottom. (+2/+1) lies 3.03 eV above the valence-band top and 2.68 eV below the conduction-band bottom. (+1/−1) isn't settled, and came out 3.30 eV above the valence-band top and 2.41 eV below the conduction-band bottom. It takes more than one electron at once (negative U), and there the charge 0 lies 0.28 eV higher. (−1/−2) lies 3.88 eV above the valence-band top and 1.83 eV below the conduction-band bottom.", "Counting from the valence-band top, the study from r²SCAN's energies, in HSE06's gap of 5.69 eV on r²SCAN's structure, has (+6/+4) at 1.40 eV; (+4/+3) at 2.44 eV; (+3/+2) at 2.52 eV; (+2/+1) at 2.87 eV; (+1/−1) at 3.10 eV; (−1/−2) at 3.80 eV. Not all of that study's levels are settled.", "At a charge of −2, it has 4 Sc at 2.04 to 2.12 Å, where O had 4 Sc at 2.08 to 2.15 Å. At a charge of −1, with one unpaired electron and 58% of the atoms' spin on one C, it has 4 Sc at 2.11 to 2.17 Å, where O had 4 Sc at 2.08 to 2.15 Å. At a charge of +1, with one unpaired electron and 52% of the atoms' spin on one C, it has 1 O at 1.43 Å and 2 Sc at 2.13 to 2.31 Å, where O had 4 Sc at 2.08 to 2.15 Å (of which 2 Sc are now 2.34 to 2.97 Å away), and lies 0.8 Å off the site. At a charge of +2, with two unpaired electrons and 51% of the atoms' spin on one C, it has 1 O at 1.34 Å and 1 Sc at 2.22 Å, where O had 4 Sc at 2.08 to 2.15 Å (of which 3 Sc are now 2.42 to 3.20 Å away), and lies 0.9 Å off the site. At a charge of +3, with one unpaired electron and 52% of the atoms' spin on one C, it has 2 O at 1.41 Å, where O had 4 Sc at 2.08 to 2.15 Å (of which 4 Sc are now 2.37 to 4.33 Å away), and lies 2.0 Å off the site.", "The defect's own relaxation in HSE06 gained 0.07 eV at +6, 0.05 eV at +5, 0.05 eV at +4, 0.03 eV at +3, 0.03 eV at +2, 0.02 eV at +1, 0.01 eV at 0, 0.00 eV at −1 and 0.01 eV at −2.", "At a charge of +3 the defect can capture an electron from the conduction-band bottom, which frees 2.92 eV. The atoms then rearrange, by 9.1 amu^½ Å in mass-weighted distance, and give 1.99 eV to phonons, so the emission peaks at 0.93 eV. Of that relaxation, 0.29 eV is the correction for the cell's size, mostly for the ions' polarisation beyond it. The motion and its forces are only those within the cell. An atom moves by 1.5 Å or more, even to the nearest copy of the final structure. Any error in HSE06's gap passes into these energies. So this capture's relaxation probably includes a step from one well to another, which one pair of parabolas doesn't describe, and no phonon energy, Huang–Rhys factor, barrier or width is given. This hybrid's light, as it's calculated here, wasn't checked against measurement.", "At a charge of +6 the correction for the cell's size is 4.1 eV. It takes the charge as a point, and hasn't been tested here at so high a charge, so what rests on that state is less sure than usual.", "The charges +3 and +2 are stable by 0.12 eV at most, which is within this method's error, so they may not all be stable. HSE06 often makes so wide a gap too narrow, by a few tenths of an eV or, in the widest, by over 2 eV, so levels may lie further from one edge or both than is given, and one just inside the true gap may be missed.", "The search can miss holes that are trapped on separate anions, and the hybrid was given a further start for them only where its notes say so, on one choice of atoms. So a state with several holes may lie lower than any here, by some tenths of an eV or more, which would move or add levels on the valence band's side.", "At a charge of +3 it has moved so far that it is really an interstitial beside a vacancy."], "on DD-RSH-CAM": ["Our DFT code then relaxed the perfect cell and nine of the defect's structures in DD-RSH-CAM, on the same lattice. The perfect cell's atoms moved by up to 0.01 Å, which gained 0.05 eV, and the defect's structures were given the same moves beforehand. The valence-band top and the gap of 7.28 eV are DD-RSH-CAM's by our DFT code for the crystal's own cell, whose atoms were relaxed likewise, but on a k-mesh and with its symmetry kept. That widened the gap by 0.05 eV. DD-RSH-CAM's share of exact exchange falls from 100% at short range to 24% at long range, which is the inverse of the crystal's electronic permittivity, and is half way between at 0.3 Å.", "The study in r²SCAN has these doubts. The closed shell at a charge of 0 came out unstable beside a stable open one, from whose structure it may not have been started. So a lower form or spin of it may have been missed, and its energy and levels aren't settled. That charge may be the lowest in mid-gap, so the energy there isn't settled. The hybrid started only from its structures, so a level beside a charge of 0 isn't settled here either.", "At each structure's end our DFT code searched for a lower electronic state, with the net spin free. The atoms were held in that search, so it can miss a state that is lower only once they have moved. For the states that count it found none more than 0.03 eV lower.", "With r²SCAN, VASP also relaxed the states that are stable or nearly so in a larger supercell, of 160 atoms whose images lie 13.9 Å apart, and corrected them likewise. That changed their energies by +0.36 eV at +6, +0.28 eV at +5, +0.11 eV at +4, +0.07 eV at +3, +0.05 eV at +2, −0.03 eV at +1, −0.04 eV at 0, +0.01 eV at −1 and +0.05 eV at −2. DD-RSH-CAM wasn't run in that cell, and its energies at those charges are given the same changes. A still larger cell might move a level by up to as much again, either way. Any other charge takes the change of the nearest one that was repeated.", "As the Fermi level rises through the gap, the defect's charge seems to go from +6 to +4, then +2, then +1, then −1, then −2. (+6/+4) lies 2.78 eV above the valence-band top and 4.50 eV below the conduction-band bottom. It takes more than one electron at once (negative U), and there the charge +5 lies 0.77 eV higher. (+4/+2) lies 3.65 eV above the valence-band top and 3.62 eV below the conduction-band bottom. It takes more than one electron at once, but there the charge +3 lies 0.01 eV higher, so near that a negative U isn't shown. (+2/+1) lies 4.01 eV above the valence-band top and 3.27 eV below the conduction-band bottom. (+1/−1) isn't settled, and came out 4.17 eV above the valence-band top and 3.10 eV below the conduction-band bottom. It takes more than one electron at once (negative U), and there the charge 0 lies 0.37 eV higher. (−1/−2) lies 4.93 eV above the valence-band top and 2.34 eV below the conduction-band bottom.", "Counting from the valence-band top, the study from r²SCAN's energies, in HSE06's gap of 5.7 eV, has (+6/+4) at 1.40 eV; (+4/+3) at 2.44 eV; (+3/+2) at 2.52 eV; (+2/+1) at 2.87 eV; (+1/−1) at 3.10 eV; (−1/−2) at 3.80 eV. That puts (+6/+4) 4.29 eV, (+4/+3) 3.25 eV, (+3/+2) 3.18 eV, (+2/+1) 2.83 eV, (+1/−1) 2.59 eV and (−1/−2) 1.89 eV below HSE06's conduction-band bottom. Not all of that study's levels are settled.", "At a charge of −2, it has 4 Sc at 2.05 to 2.13 Å, where O had 4 Sc at 2.08 to 2.15 Å. At a charge of −1, with one unpaired electron and 59% of the atoms' spin on one C, it has 4 Sc at 2.12 to 2.18 Å, where O had 4 Sc at 2.08 to 2.15 Å. At a charge of +1, with one unpaired electron and 54% of the atoms' spin on one C, it has 1 O at 1.44 Å and 1 Sc at 2.14 Å, where O had 4 Sc at 2.08 to 2.15 Å (of which 3 Sc are now 2.32 to 2.97 Å away), and lies 0.8 Å off the site. At a charge of +2, with two unpaired electrons and 53% of the atoms' spin on one C, it has 1 O at 1.33 Å and 1 Sc at 2.22 Å, where O had 4 Sc at 2.08 to 2.15 Å (of which 3 Sc are now 2.43 to 3.22 Å away), and lies 1.0 Å off the site. At a charge of +4, it has 2 O at 1.29 Å, where O had 4 Sc at 2.08 to 2.15 Å (of which 4 Sc are now 2.44 to 4.42 Å away), and lies 2.0 Å off the site.", "The defect's own relaxation in DD-RSH-CAM gained 0.19 eV at +6, 0.14 eV at +5, 0.14 eV at +4, 0.07 eV at +3, 0.07 eV at +2, 0.04 eV at +1, 0.01 eV at 0, 0.01 eV at −1 and 0.02 eV at −2.", "The following capture's numbers are only for information, and aren't settled, since one of its two states isn't counted as stable. At a charge of +2 the defect can capture a hole from the valence-band top, which frees 3.64 eV. The atoms then rearrange, by 9.2 amu^½ Å in mass-weighted distance, and give 2.49 eV to phonons, so the emission peaks at 1.15 eV. Of that relaxation, 0.44 eV is the correction for the cell's size, mostly for the ions' polarisation beyond it. The motion and its forces are only those within the cell. An atom moves by 1.5 Å or more, even to the nearest copy of the final structure. Any error in DD-RSH-CAM's gap passes into these energies. So this capture's relaxation probably includes a step from one well to another, which one pair of parabolas doesn't describe, and no phonon energy, Huang–Rhys factor, barrier or width is given. This capture is at the level (+3/+2), 3.64 eV above the valence-band top and 3.63 eV below the conduction-band bottom. That isn't among the levels above, since the state at a charge of +3 misses being stable by 0.01 eV where it comes nearest. In that state, with one unpaired electron and 53% of the atoms' spin on one C, it has 2 O at 1.39 Å, where O had 4 Sc at 2.08 to 2.15 Å (of which 4 Sc are now 2.37 to 4.33 Å away), and lies 2.0 Å off the site.", "At a charge of +6 the correction for the cell's size is 4.3 eV. It takes the charge as a point, and hasn't been tested here at so high a charge, so what rests on that state is less sure than usual.", "In our tests on oxides of Zn, Cd or main-group metals, DD-RSH-CAM's gap was usually wider than the measured one, in nine of them by 0.7 eV on average. So this gap may be too wide, and levels may lie nearer one edge or both than is given.", "The search can miss holes that are trapped on separate anions, and the hybrid was given a further start for them only where its notes say so, on one choice of atoms. So a state with several holes may lie lower than any here, by some tenths of an eV or more, which would move or add levels on the valence band's side.", "At a charge of +4 it has moved so far that it is really an interstitial beside a vacancy."]}, "run_times": ["HSE06 single point, with a search for lower states, in our DFT code, 2 runs (80 atoms): 588 to 1,130 s each on 8 vCPUs (AMD EPYC, Intel Xeon).", "HSE06 relaxation, with a search for lower states, in our DFT code, 10 runs (80 atoms): 405 to 1,655 s each on 8 vCPUs (AMD EPYC, Intel Xeon).", "HSE06 band edges of the host in our DFT code (40 atoms): 44 s on 16 vCPUs (AMD EPYC).", "HSE06 relaxation of the host's own cell in our DFT code (40 atoms): 368 s on 8 vCPUs (Intel Xeon).", "HSE06 band edges of the host in our DFT code (40 atoms): 79 s on 8 vCPUs (AMD EPYC).", "DD-RSH-CAM single point, with a search for lower states, in our DFT code, 2 runs (80 atoms): 582 to 1,441 s each on 8 vCPUs (AMD EPYC).", "DD-RSH-CAM relaxation, with a search for lower states, in our DFT code, 10 runs (80 atoms): 538 to 2,817 s each on 8 vCPUs (AMD EPYC, Intel Xeon).", "DD-RSH-CAM band edges of the host in our DFT code, 2 runs (40 atoms): 67 to 193 s each on 16 vCPUs (AMD EPYC, Intel Xeon).", "DD-RSH-CAM relaxation of the host's own cell in our DFT code (40 atoms): 847 s on 8 vCPUs (Intel Xeon).", "HSE06 single point of a reference in our DFT code, 2 runs (2 to 4 atoms): 10 to 24 s each on 8 vCPUs (AMD EPYC).", "r²SCAN single point, with a search for lower states, in our DFT code, 8 runs (80 atoms): 49 to 216 s each on 8 vCPUs (AMD EPYC, Intel Xeon).", "r²SCAN single point of a reference in our DFT code, 2 runs (2 to 4 atoms): 4 to 9 s each on 8 vCPUs (AMD EPYC).", "G₀W₀ of the host in our DFT code (40 atoms): 17 s on 16 vCPUs (AMD EPYC).", "G₀W₀ of a doped supercell in our DFT code, 3 runs (80 atoms): 101 to 160 s each on 16 vCPUs (Intel Xeon)."]}